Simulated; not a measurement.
{"formula": "VCo6Al5", "space_group": "Cmmm", "property": "relaxed structure and formation energy", "method": {"name": "r²SCAN", "program": "dft", "known_error": "On magnetic metals in our tests, it missed measured formation enthalpies by 0.08 eV per atom and volumes by 2% on average. Its competing phases and elements may have used any of our builds. Put on one zero, their energies agreed within 0.13 meV per atom in nine of ten, but about one magnetic run in fifty ended in another state."}, "notes": ["A learned potential took the relaxation's first steps, and DFT finished it. No distortion of lower symmetry was looked for, except any that an order of spins or orbitals brings, so the crystal may be unstable against one.", "The hull is built from a list of measured and predicted phases of these elements, in the same method. Most of those were relaxed by a learned potential and then loosely by DFT, which in a few left the potential's cell as it was.", "In our tests the cohesive energies of 22 transition metals missed by 0.4 eV per atom on average, and a compound carries its elements' errors in proportion.", "The states at the Fermi level are averaged over about 0.1 eV.", "A label such as Co1 counts that element's sites, in the structure's order.", "The formation energy is relative to bcc V, ferromagnetic fcc Co (lower in r²SCAN than its usual form) and fcc Al.", "Our list of phases has no other structure of this formula, so none was compared.", "r²SCAN puts the magnetic metals Cr, Fe and Co too low in energy beside many of their compounds, so one that has been made can seem unstable, most of all where that element is among its competing phases. In our tests, the formation energies of CoSb, Co₂P, Zr₂Co, HfCo₂, FeGe, FeSi and Cr₃Si lay about 0.1 to 0.2 eV per atom above measured ones, but those of Pt's alloys with Cr or Fe (CrPt₃, FePt, FePt₃ and Fe₃Pt) lay about as far below.", "r²SCAN can give a metal moments that are too large, or that the real one lacks, and can choose the wrong order."], "values": {"formation_energy_eV_per_atom": -0.492, "energy_above_hull_meV_per_atom": 13, "cohesive_energy_eV_per_atom": 4.74, "band_gap_eV": 0.0, "states_at_fermi_level_per_eV_per_atom": 0.35, "unenhanced_sommerfeld_coefficient_mJ_per_K2_per_mol_of_atoms": 0.82, "density_g_per_cm3": 6.48, "volume_Å3_per_atom": 11.52, "magnetic_order": "antiferromagnetic", "kind_of_order_is_decided_in_this_method": true, "net_moment_μB_per_formula_unit": 0.0, "dimensions_of_bonding": 3, "is_polar": false, "nearest_neighbours_Å": {"V–Co": 2.43, "Co–Al": 2.45}, "neighbours": {"V": "8 Co (4 at 2.43 and 4 at 2.45 Å) and 6 Al (2 at 2.79 and 4 at 2.89 Å)", "Co1": "2 V at 2.45 Å, 6 Al (2 at 2.46, 2 at 2.48 and 2 at 2.49 Å) and 6 Co (1 at 2.73, 4 at 2.85 and 1 at 2.86 Å)", "Co2": "1 V at 2.43 Å, 7 Al at 2.45 to 2.49 Å and 6 Co at 2.77 to 2.92 Å", "Al1": "8 Co (4 at 2.45 and 4 at 2.48 Å), 2 V at 2.79 Å and 4 Al at 2.88 Å", "Al2": "8 Co (6 at 2.46 and 2 at 2.47 Å), 4 Al (2 at 2.79 and 2 at 2.84 Å) and 2 V at 2.89 Å", "Al3": "8 Co (4 at 2.47 and 4 at 2.49 Å) and 6 Al (2 at 2.79, 2 at 2.86 and 2 at 2.88 Å)"}, "lowest_mixture_of_other_formulas": [{"formula": "CoAl", "space_group": "Pm-3m", "share_of_atoms": 0.667, "formation_energy_eV_per_atom": -0.537, "structure_is_from": "the Materials Project"}, {"formula": "Co2VAl", "space_group": "Fm-3m", "share_of_atoms": 0.333, "formation_energy_eV_per_atom": -0.439, "structure_is_from": "the Materials Project"}], "energy_above_that_mixture_meV_per_atom": 13}, "structure": {"cell": {"a": 4.061, "b": 12.197, "c": 5.583}, "sites": [["V", "2a", 0, 0, 0], ["Co", "4l", 0, 0.5, 0.2442], ["Co", "8n", 0, 0.1641, 0.248], ["Al", "2d", 0, 0, 0.5], ["Al", "4i", 0, 0.3317, 0], ["Al", "4j", 0, 0.3328, 0.5]], "relaxed_in": "r²SCAN", "before_relaxation": {"source": "a calculated one from the Alexandria database", "space_group": "Cmmm", "cell": {"a": 4.061, "b": 12.173, "c": 5.689}, "sites": [["V", "2a", 0, 0, 0], ["Co", "4l", 0, 0.5, 0.2446], ["Co", "8n", 0, 0.1645, 0.2486], ["Al", "2d", 0, 0, 0.5], ["Al", "4i", 0, 0.3324, 0], ["Al", "4j", 0, 0.3335, 0.5]]}}, "notes_on_the_results": {"notes": ["The relaxed crystal is itself among the listed phases, one from Alexandria."]}, "run_times": {"relaxation_and_ground_state": ["The learned potential PET-OMat, first guess at the structure, which DFT may not use (12 atoms): 12 s on 4 vCPUs (AMD EPYC).", "r²SCAN single point (12 atoms, 72 k-points, spin-polarised): 44 s on 4 vCPUs (AMD EPYC).", "r²SCAN relaxation, 3 runs (12 atoms, spin-polarised): from 15 s (270 k-points, 5 steps) to 22 s (576 k-points, 4 steps) on 16 vCPUs (AMD EPYC), summing to 58 s.", "r²SCAN single point (12 atoms, 320 k-points, light settings): 12 s on 4 vCPUs (AMD EPYC).", "r²SCAN single point, 41 runs (spin-polarised): from 8 s (12 atoms, 320 k-points, light settings) to 23 s (12 atoms, 576 k-points) on 16 vCPUs, summing to 11 min.", "r²SCAN single point with band energies (12 atoms, 576 k-points, bands at 261 k-points, spin-polarised): 37 s on 16 vCPUs (AMD EPYC).", "Together these used 3.3 vCPU-hours."]}}